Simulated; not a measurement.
{"step": "CH* → C* + H*", "face": "Mo(111)", "about": "Part of a network of reactions for the thermal atomic layer deposition of Mo on itself. The slab was cut from the crystal at rev-vdW-DF2's lattice (a = 3.149 Å), and is 9.7 Å thick, with its lowest 50% of atoms held. In rev-vdW-DF2 its surface energy is 8% above that of the lowest face that was tried, (110). In rev-vdW-DF2's tests of this slab with Cl, CO and an adatom, a finer k-mesh than the energies' moved an energy of adsorption by up to 0.03 eV (1.5%), a wider cell (where the site was the same) by 0.010 eV (0.6%), and more held layers by 0.06 eV (3.7%), where the percentages are of those energies' mean size.", "method": "Plane-wave PAW DFT in our DFT code. rev-vdW-DF2 made the structures and vibrations, from starts that learned potentials proposed, and r²SCAN+rVV10, optB88-vdW and RPBE are single points on those structures. optB88-vdW is close kin to rev-vdW-DF2, so their agreement shows little, and RPBE has no dispersion, so it binds large fragments too weakly. A star marks what is adsorbed. Each fragment is alone in its cell on a clean face, where a film that grows is crowded and rough. Energies are electronic, with no zero-point energy unless they say so. The slab is Mo84, with its lowest 42 atoms held, in a cell of 1.20 nm² by 25 Å, with a dipole correction. Its k-mesh is 2×2 shifted for structures and 3×3 shifted for energies, which are extrapolated from a Gaussian smearing of 0.2 eV. Each energy had a search for lower electronic states. rev-vdW-DF2's also tested for a magnet, and the other methods have spin only where it found one. Wavenumbers are with the slab held still, so by the reduced mass the stretch of a bond to one of its atoms is too low, by up to about half where that atom is much the lighter. Reactants and products are each at their lowest found, and apart, from runs that aren't among those timed here. Atoms count as bonded within 1.22 times the sum of their covalent radii plus 0.1 Å, and hollows of different stacking aren't told apart.", "search": "The learned potential PET-MAD began 18 scans and 40 guesses with the bonds half made, and refined the lowest, which it also tried at 24 other places. Another learned potential climbed from 32 copies of the lowest tops. DFT tried 1 of the lowest paths, and a lower one may exist. Moves between sites and conformers are taken to be faster than the step. One calculator jumped between all these structures, which is the likely cause of any warning on its trajectory's energy.", "known_errors": ["Against 15 barriers of small molecules on Ru, Rh, Ir and NiAl, derived from measurements (three are those of functionals that match molecular beams, one of them RPBE), the mean absolute error was 0.41 eV (46% of the mean size) in rev-vdW-DF2, 0.50 (55%) in r²SCAN+rVV10, 0.35 (39%) in optB88-vdW and 0.16 (18%) in RPBE. On average rev-vdW-DF2 put the 7 from the gas 0.56 eV (77%) too low, the 5 splittings on the surface 0.29 eV (31%) too low and the 3 recombinations 0.28 eV (22%) too high. In rev-vdW-DF2, 29 differences between them of over 0.2 eV (0.87 on average) were 58% off, and 86% had the right sign. So rev-vdW-DF2 missed our pass mark (0.2 eV and 25%, with differences under 50% off and 85% right in sign). RPBE met it. Trends between faces are barely tested. No measured case had a halogen, a precursor or a large ligand, or was on Mo or a silicide.", "A random 162 steps were searched again on PET-MAD alone, about three times as hard and from another seed. In rev-vdW-DF2 its top was over 0.1 eV lower (about 14% of a typical barrier) in 24, and that much higher in 11. Only 10 of the lower ones were converged saddles that lead to the products, and those were at most 0.5 eV lower.", "As a test of the program alone, VASP made r²SCAN+rVV10 single points on the same structures for 1099 steps of smaller fragments without spin. Its barriers differed from our DFT code's by a mean 0.004 eV (0.6% of their mean size), and by at most 0.03."], "outcome": "The top is a saddle that was converged on DFT's forces, with a negative curvature along its mode. DFT relaxations from its two sides gave the structures before and after it. Those could stop at 0.05 eV/Å, so either may be a shelf and no true minimum.", "top_above_the_reactants_eV": {"rev-vdW-DF2": 0.78, "r²SCAN+rVV10": 0.78, "optB88-vdW": 0.84, "RPBE": 0.78, "range": "0.06 eV, 8% of their mean size (0.06 eV without RPBE)"}, "reaction_energy_eV": {"rev-vdW-DF2": 0.03, "r²SCAN+rVV10": -0.04, "optB88-vdW": 0.02, "RPBE": 0.0, "range": "0.07 eV, of values near zero (0.07 eV without RPBE)", "signs": "too near zero to tell"}, "rates": {"about": "By transition-state theory, at kT/h over the highest in free energy of the top and the two sides, with no tunnelling, diffusion or count of equivalent paths. Where two fragments meet, a constant is per site, and is to be multiplied by both coverages. The adsorbate's atoms vibrate harmonically on a rigid slab, with imaginary modes and those under 50 cm⁻¹ raised to that, which understates the entropy of what is loosely bound.", "°C": [200, 300, 400], "forward": {"rev-vdW-DF2_zero_point_change_to_the_top_eV": -0.15, "rev-vdW-DF2_prefactor_over_the_top_at_300_°C_per_s": "1.1e+13", "log10_rate_constant_per_s": {"rev-vdW-DF2": [6.3, 7.5, 8.4], "r²SCAN+rVV10": [6.2, 7.5, 8.4], "optB88-vdW": [5.6, 7.0, 7.9], "RPBE": [6.3, 7.5, 8.4], "range": [0.7, 0.5, 0.5], "range_without_RPBE": [0.7, 0.5, 0.5]}}, "backward": {"rev-vdW-DF2_zero_point_change_to_the_top_eV": -0.07, "rev-vdW-DF2_prefactor_over_the_top_at_300_°C_per_s": "1.0e+13", "log10_rate_constant_per_s": {"rev-vdW-DF2": [5.6, 7.0, 7.9], "r²SCAN+rVV10": [4.9, 6.4, 7.4], "optB88-vdW": [4.9, 6.4, 7.4], "RPBE": [5.4, 6.8, 7.8], "range": [0.7, 0.6, 0.5], "range_without_RPBE": [0.7, 0.6, 0.5]}}}, "in_rev-vdW-DF2": {"apart": {"CH*": "C to 4 Mo", "C*": "C to 4 Mo", "H*": "H to 2 Mo"}, "along_the_path": {"before": {"eV_against_the_top_on_the_structures_mesh": -0.76, "parting_C1–H2_Å": 1.11, "bonded": "C to 4 Mo"}, "top": {"eV_against_the_top_on_the_structures_mesh": 0.0, "parting_C1–H2_Å": 1.49, "bonded": "C to 4 Mo; H to 1 Mo"}, "after": {"eV_against_the_top_on_the_structures_mesh": -0.74, "parting_C1–H2_Å": 2.89, "bonded": "C to 4 Mo; H to 2 Mo"}}, "at_the_top": {"bonds_to_the_slab_Å": {"C1–Mo(s)": [2.07, 2.11, 2.11, 2.22], "H2–Mo(s)": [1.94]}, "bader_charge_e": -1.26, "bader_charges_e": {"C1": -1.13, "H2": -0.14}, "work_function_eV": {"clean": 4.27, "with_it": 4.31}, "d_band_centre_of_the_bonded_atoms_when_clean_eV": -0.17, "largest_move_of_a_slab_atom_Å": 0.22, "wavenumbers_cm-1": "1096i 284 413 487 518 1107", "structure_Å": "C1 0.00 0.00 0.42; H2 1.36 0.58 0.60; Mo(s) 1.06 -0.19 -1.53; Mo(s) -1.72 0.37 -0.75; Mo(s) 0.22 2.07 0.10; Mo(s) -0.54 -1.97 0.09"}}, "run_times": ["a search for a fragment's poses with the learned potential PET-MAD (86 atoms): 108 s on 16 vCPUs (AMD EPYC).", "a search for a step's saddles with the learned potential PET-MAD (86 atoms): 566 s on 16 vCPUs (Intel Xeon).", "rev-vdW-DF2 search for a saddle and its ends in our DFT code, with the learned potential PET-MAD choosing the steps (86 atoms): 707 s on 16 vCPUs (AMD EPYC).", "rev-vdW-DF2 relaxation of a slab in our DFT code (84 atoms): 71 s on 16 vCPUs (Intel Xeon).", "rev-vdW-DF2 single point on a slab in our DFT code, with a search for lower electronic states, 3 runs (84 to 86 atoms): 55 to 929 s each on 16 vCPUs (AMD EPYC, Intel Xeon).", "r²SCAN+rVV10 single point on a slab in our DFT code, with a search for lower electronic states, 2 runs (84 to 86 atoms): 183 to 717 s each on 16 vCPUs (AMD EPYC, Intel Xeon).", "optB88-vdW single point on a slab in our DFT code, with a search for lower electronic states, 2 runs (84 to 86 atoms): 65 to 81 s each on 16 vCPUs (AMD EPYC, Intel Xeon).", "RPBE single point on a slab in our DFT code, with a search for lower electronic states, 2 runs (84 to 86 atoms): 86 to 168 s each on 16 vCPUs (AMD EPYC, Intel Xeon).", "searches for saddles and their ends with a learned potential, and not DFT (86 atoms): 17 s on one shared H100.", "rev-vdW-DF2 force constants of an adsorbate by finite differences in our DFT code (86 atoms): 276 s on 16 vCPUs (AMD EPYC)."]}